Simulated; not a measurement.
{"formula": "CsCrP2S7", "space_group": "C2", "property": "magnetocrystalline anisotropy and orbital moments", "method": {"name": "r²SCAN with spin–orbit coupling, in the projected form, by second variation", "program": "dft", "known_error": "On insulators with first-row d³ or high-spin d⁵ ions in our tests, it missed the measured anisotropy by up to 0.35 meV per magnetic atom. On eight of those in the DFT code, second variation missed by up to 0.13 meV, which was half of that crystal's measured value, and gave the wrong sign for one with a tiny anisotropy. r²SCAN has no unique form for spins that can tilt. On 60 random magnets with small cells, in the DFT code but with older PAW data and coarser k-meshes, the spin–orbit part in its multicollinear form, which we trust less, differed from the projected form's by a median of 21%, and had the other sign for 6. In the projected form, second variation came within 10% of self-consistent runs for 56 of the 58 of those that had both."}, "notes": ["In the calculated order, spins are opposed in all of the Cr–Cr pairs at 6.48 Å and in none at 6.95 Å. The real crystal's pattern can be another.", "The anisotropy is for 0 K, and includes the dipolar energy. We haven't tested the orbital moments against measurements.", "The remaining notes are on the crystal's structure and ground state.", "r²SCAN can choose the wrong magnetic order, or give one to a crystal that really has none."], "caution": "Some of these results are doubtful; see the notes after them.", "structure": {"cell": {"a": 8.635, "b": 9.656, "c": 6.95, "beta": 96.97}, "sites": [["Cs", "2a", 0, 0, 0], ["Cr", "2b", 0, 0.589, 0.5], ["P", "4c", 0.2007, 0.2411, 0.5715], ["S", "2b", 0, 0.1116, 0.5], ["S", "4c", 0.1419, 0.4149, 0.706], ["S", "4c", 0.1621, 0.618, 0.2425], ["S", "4c", 0.1805, 0.7591, 0.6606]], "relaxed_in": "r²SCAN", "starting_structure": "a measured one from the Crystallography Open Database"}, "values": {"anisotropy_constant_MJ_per_m3": 0.0045, "anisotropy_energy_meV_per_magnetic_atom": 0.008, "easy_axis": "[1 0 0.44]", "hard_axis": "[−0.20 0 1]", "direction_is_clear_of_the_known_error": false, "orbital_moments_μB": {"spins along [1 0 0.44]": {"Cr": -0.018}, "spins along b": {"Cr": -0.017}}}, "ground_state": {"method": "r²SCAN", "program": "dft", "energy_above_hull_meV_per_atom": 0, "magnetic_order": "antiferromagnetic"}, "notes_on_the_results": {"notes": ["Spin–orbit coupling is added to the collinear state by second variation. In r²SCAN the spin moments within atomic spheres are Cr ±2.72 μB. Without spin–orbit coupling, and on a rough k-mesh, the gap is about 2.2 eV.", "The easiest direction comes out as [1 0 0.44]. Spins along b cost 0.0080 meV per magnetic atom more, and along [−0.20 0 1], the hardest, 0.0154. The barrier between the first two is K = 0.0045 MJ/m³. K is less than semilocal functionals usually miss by in an insulator, so which direction is easier isn't settled.", "In meV per magnetic atom, the energy along b less that along [1 0 0.44] is made of +0.0055 from spin–orbit coupling in second variation and +0.0025 from the dipolar fields between the atoms (without a sample's shape). Half the change in each element's spin–orbit energy is Cs −0.0004, Cr +0.0054, P −0.0001, S +0.0006. That splits what two elements cause together equally between them, and would add up to the first part if second order were exact.", "Orbital moments are means over a site's atoms, projected on orthogonalised (Löwdin) atomic orbitals, in second variation, and positive where parallel to the atom's spin.", "The dipolar part is summed over the spin density of the run without spin–orbit coupling. It leaves out each atom's field on itself, taking an atom to be all the points that lie nearest to it. With touching spheres as the atoms, it would be +0.0022 meV per magnetic atom, in place of +0.0025.", "In its projected form, r²SCAN sees the spin density only along the direction that is being tested, so a tilt of the spins away from that direction has no exchange field.", "The finest k-mesh has 160 points, with a smearing of 0.05 eV. The directions are compared by their free energies at that smearing. The PAW data and the cutoff, of 528 eV, are the defaults of the DFT code.", "The remaining notes are on the crystal's structure and ground state.", "Without a U, the gap in r²SCAN of a compound with moments on an open d shell can be several times too narrow."]}, "run_times": {"this_property": ["r²SCAN single point (22 atoms, 20 k-points, spin-polarised): 36 s on 4 vCPUs (Intel Xeon).", "NumPy and SciPy, dipolar sum over the spin density: 31 s on 4 vCPUs (Intel Xeon).", "r²SCAN single point with force-theorem magnetic anisotropy, continued from the converged state, 2 runs (22 atoms, 20 k-points, spin-polarised): 1.9 min and 7.2 min (160-point k-mesh for the non-self-consistent bands) on 4 vCPUs (Intel Xeon).", "Together these used 41 vCPU-minutes."]}}